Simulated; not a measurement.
{"formula": "Sb2Te3", "space_group": "R-3m", "property": "a dopant's or impurity's charge states, levels and formation energy", "of": {"defect": "interstitial Au"}, "series": ["Guests between the atoms in Sb2Te3 (R-3m)", "Au between the atoms in different crystals"], "results": {"r²SCAN+rVV10": {"method": {"name": "r²SCAN+rVV10 supercell at one k-point, searched from several starting structures in PBEsol, corrected for its size, and set against HSE06's band edges, with the energies of the states that are stable or nearly so from a larger supercell of 95 atoms at four k-points", "program": "VASP 6.6.1 for the supercells and the alignment of the band edges, and our DFT code for the host's permittivities, gap in HSE06 and competing phases, with our own scripts for the search, the relaxations and the size correction", "known_error": "As it's run here, against 10 measured levels of interstitials (all in Si or Ge), this method was 0.08 eV off on average, or 7% of the gap (18% at worst), where guessing mid-gap is 27% off. Any that it didn't find in the gap (2) count as at its edge. That passed our mark. As it's run here, against 33 measured levels of 4d and 5d metals on a site (21 in Si or Ge), this method was 0.18 eV off on average, or 14% of the gap (35% at worst), and mostly too high, where guessing mid-gap is 26% off. Any that it didn't find in the gap (5) count as at its edge. That passed our mark. For impurities of all sorts it missed our pass mark in Ge, since it lacked over a fifth of the levels and it often mistook the change from one guest to another: 29 levels were 24% of the gap off on average, and mostly too high. The tests of the method as it's run here weren't blind: the calculation, and our rules for which values count, were refined after results on those cases had been seen, though nothing was fitted to them. Formation energies were checked only for 8 interstitial 3d metals in Si, and were 0.43 eV (16%) from measured ones on average, and mostly too low.", "formation_energies": "They are VASP's, all raised by 0.01 eV, which is our DFT code's difference from it on single points at a charge of +1, each with its own elements. That is because VASP's PAW files here are lighter."}, "values": {"host_band_gap_in_HSE06_eV": 0.43, "stable_charges": [1, -1], "transition_levels": [{"charges": "+1/-1", "above_valence_band_eV": 0.3, "below_conduction_band_eV": 0.13}], "formation_energy_with_fermi_level_at_valence_band_top_eV": {"+1": 0.83, "-1": 1.43}, "formation_energy_with_fermi_level_in_mid_gap_eV": 1.04, "growth_for_these_energies": {"chemical_potentials_from_elements_at_0_K_eV": {"Au": 0.0}}}, "bader_charges": {"method": "Bader's partition of r²SCAN+rVV10's density in our DFT code, on VASP's structures and spins, in units of e. They are usually much smaller than formal charges.", "by_the_cell's_charge": {"+1": {"guest": -0.18, "nearest_neighbours": [{"element": "Sb", "count": 2, "mean_charge": 0.62, "in_the_perfect_crystal": 0.59}, {"element": "Te", "count": 6, "mean_charge": -0.26, "in_the_perfect_crystal": -0.35}]}, "−1": {"guest": -0.41, "nearest_neighbours": [{"element": "Sb", "count": 1, "mean_charge": 0.5, "in_the_perfect_crystal": 0.59}, {"element": "Te", "count": 3, "mean_charge": -0.39, "in_the_perfect_crystal": -0.5}]}}}, "second_code": {"method": "Our DFT code repeated the stable states in r²SCAN+rVV10 as single points on VASP's structures and spins, with its own PAW files and its own energies of the elements. It then searched each for a lower electronic state, with the spin free and the atoms held. The structures, the band edges, any change in a larger supercell and any hydrogen-like estimate are taken from the first calculation, so those aren't checked.", "levels_above_valence_band": {"(+1/−1)": {"VASP_eV": 0.3, "dft_eV": 0.31, "difference_as_percent_of_the_gap": 1.4}}, "formation_energy_from_the_elements_in_mid_gap": {"VASP_eV": 1.03, "dft_eV": 1.04, "difference_as_percent": 1.2}, "search_by_charge": {"+1": "It found no state more than 0.05 eV lower.", "−1": "It found no state more than 0.05 eV lower."}}}, "HSE06": {"method": {"name": "HSE06 supercell at one k-point, with the atoms relaxed from where r²SCAN+rVV10 left them after a search in PBEsol, and corrected for its size, with r²SCAN+rVV10's changes of energy in a larger supercell of 95 atoms at four k-points", "program": "Our DFT code, after the semilocal runs in VASP 6.6.1, with our own scripts for the search, the relaxations and the size correction", "known_error": "As it's run here, against 9 measured levels of interstitials (all in Si or Ge), this method was 0.13 eV off on average, or 12% of the gap (28% at worst), where guessing mid-gap is 26% off. Any that it didn't find in the gap (2) count as at its edge. That missed our pass mark, since it lacked over a fifth of the levels. It gave no value for 1 more. As it's run here, against 33 measured levels of 4d and 5d metals on a site (21 in Si or Ge), this method was 0.12 eV off on average, or 10% of the gap (32% at worst), and mostly too high, where guessing mid-gap is 26% off. Any that it didn't find in the gap (6) count as at its edge. That passed our mark. For impurities of all sorts it missed our pass mark in Ge, since it lacked over a fifth of the levels and it often mistook the change from one guest to another: 30 levels were 24% of the gap off on average, and mostly too high. The tests of the method as it's run here weren't blind: the calculation, and our rules for which values count, were refined after results on those cases had been seen, though nothing was fitted to them."}, "values": {"host_band_gap_eV": 0.47, "stable_charges": [1, -1], "transition_levels": [{"charges": "+1/-1", "above_valence_band_eV": 0.31, "below_conduction_band_eV": 0.16}]}}, "DD-RSH-CAM": {"method": {"name": "DD-RSH-CAM supercell at one k-point, with the atoms relaxed from where r²SCAN+rVV10 left them after a search in PBEsol, and corrected for its size, with r²SCAN+rVV10's changes of energy in a larger supercell of 95 atoms at four k-points", "program": "Our DFT code, after the semilocal runs in VASP 6.6.1, with our own scripts for the search, the relaxations and the size correction", "known_error": "As it's run here, against 9 measured levels of interstitials (all in Si or Ge), this method was 0.23 eV off on average, or 20% of the gap (54% at worst), and mostly too high, where guessing mid-gap is 26% off. Any that it didn't find in the gap (2) count as at its edge. That missed our pass mark, since it lacked over a fifth of the levels. It gave no value for 1 more. As it's run here, against 31 measured levels of 4d and 5d metals on a site (21 in Si or Ge), this method was 0.17 eV off on average, or 13% of the gap (32% at worst), and mostly too high, where guessing mid-gap is 25% off. Any that it didn't find in the gap (6) count as at its edge. That passed our mark. It gave no value for 2 more. For impurities of all sorts it missed our pass mark in Ge, since it lacked over a fifth of the levels and it often mistook the change from one guest to another: 30 levels were 23% of the gap off on average, and mostly too high. The tests of the method as it's run here weren't blind: the calculation, and our rules for which values count, were refined after results on those cases had been seen, though nothing was fitted to them."}, "values": {"host_band_gap_eV": 0.28, "stable_charges": [1, -1], "further_charges_may_be_stable": true, "transition_levels": [{"charges": "+1/-1", "above_valence_band_eV": 0.24, "below_conduction_band_eV": 0.04}]}}}, "agreement": "The functionals r²SCAN+rVV10, HSE06 and DD-RSH-CAM agree that this defect can turn positive (a donor level) or negative (an acceptor level), and that it is stable at a charge of +1 and −1. A level counts here however deep it is, and needn't dope the crystal. Further charges may be stable in DD-RSH-CAM. The one level that can be compared is (+1/−1): r²SCAN+rVV10, HSE06 and DD-RSH-CAM put it 70%, 66% and 86% of the way up their gaps, and differ by 20% of the gap. These results aren't independent: the hybrids start from r²SCAN+rVV10's structures and spins, or from each other's, and try no other charge, and r²SCAN+rVV10 takes HSE06's band edges.", "formation_energy_from_the_elements_in_mid_gap": {"about": "The guest comes from its element at 0 K, and any atom that it replaces returns to its own, so no compound limits their chemical potentials. The Fermi level is in the middle of HSE06's gap, and each method has its own lowest charge there. The elements have r²SCAN's structures and magnetic orders in each method, but for weak moments and moves worth under 0.05 eV, and any change that r²SCAN found in a larger supercell is added in each. Unless it's noted otherwise, the r²SCAN and rev-vdW-DF2 values are VASP's, shifted by our DFT code's difference from it on single points in r²SCAN. The HSE06 value comes from the same code and supercells as its levels, with no dispersion forces. The rev-vdW-DF2 value comes from single points in VASP on r²SCAN's structures and spins, at each charge within 0.5 eV of the lowest in r²SCAN. HSE06's and rev-vdW-DF2's formation energies haven't been checked against measurements.", "r²SCAN+rVV10": {"program": "VASP, shifted towards our DFT code", "charge": 1, "energy_eV": 1.04}, "HSE06": {"program": "our DFT code", "charge": 1, "energy_eV": 0.91, "by_charge_with_fermi_level_at_valence_band_top_eV": {"+1": 0.68, "−1": 1.3}}, "rev-vdW-DF2": {"program": "VASP, shifted towards our DFT code", "charge": 1, "energy_eV": 1.0}, "agreement": {"on_the_sign": "they agree", "spread_eV": 0.13, "spread_as_percent_of_the_mean_size": 13}}, "explaining_quantities": {"about": "These are for the first supercell, and the charges that came out stable, except those whose energy is only an estimate. Each functional relaxes from the last one's structure, and stops once it's predicted to gain under 8 meV more (16 in r²SCAN, after its first step), so distances may be a few hundredths of an Å off its own minimum, or still the last one's. One k-point can split bonds that should be equal, by as much as 6% for a soft centre in a narrow gap, and so a splitting of that size doesn't show a real distortion. A guest's move off its site may be false too. Orbitals are Kohn–Sham ones at the supercell's one k-point, which misses the band edges, and count from that functional's own valence-band top with no correction for the cell's charge, so they aren't transition levels. The nearest atoms needn't all be bonded.", "host_band_edges_on_r²SCAN+rVV10's_structure_with_the_mean_potentials_aligned": {"r²SCAN+rVV10": {"valence_band_top_eV": 0.0, "conduction_band_bottom_eV": 0.26}, "HSE06": {"valence_band_top_eV": -0.16, "conduction_band_bottom_eV": 0.27}}, "host_static_permittivity_in_r²SCAN_principal_values": [32.1, 232.4, 232.4], "r²SCAN+rVV10": {"moments_and_shares": "within VASP's atomic spheres", "by_charge": {"+1": {"no_atom_moved_in_this_functional": true, "nearest_atoms_Å": {"Te": [2.87, 2.88, 2.89, 2.89, 2.93, 2.93], "Sb": [3.31, 3.32]}, "largest_move_of_a_host_atom_Å": 0.14, "the_cell's_moment_μB": 0, "highest_filled_orbital": {"eV": -0.29, "percent_on_the_guest": 2}, "lowest_empty_orbital": {"eV": 0.26, "percent_on_the_guest": 6}}, "-1": {"nearest_atoms_Å": {"Sb": [2.6], "Te": [2.75, 2.76, 2.82]}, "largest_move_of_a_host_atom_Å": 1.8, "the_cell's_moment_μB": 0, "highest_filled_orbital": {"eV": -0.14, "percent_on_the_guest": 7}, "lowest_empty_orbital": {"eV": 0.43, "percent_on_the_guest": 1}}}}, "HSE06": {"moments_and_shares": "Hirshfeld's and Voronoi's, in our DFT code", "by_charge": {"+1": {"nearest_atoms_Å": {"Te": [2.9, 2.9, 2.92, 2.92, 2.95, 2.96], "Sb": [3.32, 3.32]}, "largest_move_of_a_host_atom_Å": 0.13, "the_cell's_moment_μB": 0, "highest_filled_orbital": {"eV": -0.28, "percent_on_the_guest": 1}, "lowest_empty_orbital": {"eV": 0.53, "percent_on_the_guest": 4}}, "-1": {"nearest_atoms_Å": {"Sb": [2.62], "Te": [2.77, 2.77, 2.83]}, "largest_move_of_a_host_atom_Å": 1.81, "the_cell's_moment_μB": 0, "highest_filled_orbital": {"eV": -0.12, "percent_on_the_guest": 4}, "lowest_empty_orbital": {"eV": 0.71, "percent_on_the_guest": 1}}}}, "DD-RSH-CAM": {"moments_and_shares": "Hirshfeld's and Voronoi's, in our DFT code", "by_charge": {"+1": {"nearest_atoms_Å": {"Te": [2.91, 2.91, 2.93, 2.93, 2.96, 2.97], "Sb": [3.32, 3.32]}, "largest_move_of_a_host_atom_Å": 0.14, "the_cell's_moment_μB": 0, "highest_filled_orbital": {"eV": -0.29, "percent_on_the_guest": 1}, "lowest_empty_orbital": {"eV": 0.37, "percent_on_the_guest": 4}}, "-1": {"nearest_atoms_Å": {"Sb": [2.64], "Te": [2.79, 2.79, 2.84]}, "largest_move_of_a_host_atom_Å": 1.85, "the_cell's_moment_μB": 0, "highest_filled_orbital": {"eV": -0.14, "percent_on_the_guest": 4}, "lowest_empty_orbital": {"eV": 0.53, "percent_on_the_guest": 1}}}}}, "structure": {"host": {"relaxed_in": "r²SCAN+rVV10", "relaxed_by": "our DFT code", "cell": {"a": 4.286, "c": 30.922}, "sites": [["Sb", "6c", 0, 0, 0.3973], ["Te", "3a", 0, 0, 0], ["Te", "6c", 0, 0, 0.2145]], "starting_structure": "a measured one from the Crystallography Open Database"}, "defect_in_r²SCAN+rVV10": {"supercell_vectors_Å": [[10.716, -3.712, 0.0], [-4.286, 2.475, -10.307], [0.0, 14.849, 0.0]], "the_16_nearest_atoms_from_the_guest_by_charge_Å": {"+1": [["Te", 2.11, -1.21, -1.53], ["Te", -2.11, 1.22, 1.53], ["Te", 2.13, 1.24, 1.5], ["Te", -2.13, -1.24, -1.51], ["Te", 0.0, -2.5, 1.52], ["Te", 0.0, 2.5, -1.52], ["Sb", -0.02, 0.0, 3.31], ["Sb", 0.03, 0.0, -3.32], ["Te", 4.27, 2.49, -1.49], ["Te", -4.27, -2.5, 1.49], ["Te", -0.03, -4.96, -1.47], ["Te", 0.03, 4.97, 1.48], ["Te", -4.3, 2.49, -1.49], ["Te", 4.31, -2.49, 1.48], ["Sb", 2.14, -3.72, 3.18], ["Sb", 4.31, -0.02, 3.18]], "-1": [["Sb", 0.0, -0.11, -2.6], ["Te", 0.11, 2.5, 1.15], ["Te", -2.12, -1.31, 1.21], ["Te", 2.21, -1.3, 1.17], ["Sb", -2.11, 1.14, 3.07], ["Te", 2.56, 1.32, -2.67], ["Te", -2.48, 1.55, -2.66], ["Sb", 2.21, 1.21, 3.15], ["Sb", 0.03, -2.53, 3.15], ["Te", 0.17, -3.07, -2.69], ["Sb", -4.24, 0.01, -0.84], ["Sb", -2.1, 3.74, -0.74], ["Sb", -2.04, -3.77, -0.79], ["Sb", 2.25, 3.68, -0.82], ["Sb", 4.36, -0.03, -0.75], ["Sb", 2.24, -3.79, -0.74]]}}}, "notes": {"on all the methods": ["Charges from +3 to −1 were calculated, in a supercell of 50 atoms whose images lie 11.3 Å apart. There, at one mean-value k-point, away from Γ, VASP relaxed 70 defect structures with PBEsol, and then, with r²SCAN+rVV10, the best at each charge that the defect held. A relaxation stops, often at its first step in the second functional, once it is predicted to gain under 4 meV more in the first or 8 meV in the second (16 after its first step), and that gain is counted. One that runs out of steps may have up to 50 meV left. The size correction (after Kumagai and Oba) uses a static permittivity of 32 to over 200 by axis. Across a direct gap of only 0.29 eV that permittivity may be too large, and so the correction too small. It may also be unconverged. Of the structures in PBEsol, 48 began from random places, at charges of +1 and −1, and seven of these came to no usable end. An earlier best structure at each such charge was also relaxed further in PBEsol, towards a tolerance of 0.2 meV. Where PBEsol left other forms near the best there, the lowest few were relaxed in r²SCAN+rVV10 too. Last, one in PBEsol began from the best structure of a nearby charge. That stage, with its finds carried to nearby charges, lowered the first supercell's own state by 0.19 eV at −1. Since the first supercell's size can decide between close structures, three more of them, at a charge of +1, were relaxed in r²SCAN+rVV10 in a larger one too. No clearly lower state came of that.", "Only its likeliest places and some random ones were calculated, so a lower one may have been missed.", "A guest that takes a host atom's site, and leaves that atom between the others, can count as this defect too, but the search often misses such forms. The values aren't compared with those of the two as separate defects, which may cost less.", "Only the nearest neighbours are listed, so longer bonds may be left out.", "Every value leaves out spin–orbit coupling, which in r²SCAN+rVV10 narrows the host's gap by 0.16 eV (59%). It is strong in the 5d shell of Au, so any level or spin that involves that shell is less sure.", "The host was relaxed with its symmetry kept. On a coarser k-mesh that both codes took, VASP's gap with the supercell's PAW files differs from our DFT code's in HSE06 by −0.080 eV (−18.4%), and in DD-RSH-CAM by −0.078 eV (−27.9%). The conduction-band bottom is set by our DFT code's gap, so depths below it from VASP's cells would change by as much against VASP's own.", "DD-RSH-CAM's share of exact exchange comes from the electronic permittivity in r²SCAN, and wasn't made self-consistent. Fitted to the screening in the random-phase approximation on r²SCAN's bands, its inverse range is 1.18 Å⁻¹.", "Spin–orbit coupling closes the host's gap in r²SCAN, or nearly does, and may invert its bands, so that gap's change may understate how far the edges move.", "The search can still miss a lower structure. In 91 settled defects of a random sample, twelve further random starting structures at each charge that they held lowered the least energy at some Fermi level by over 0.1 eV in 11, in r²SCAN's first supercell. The median of those falls was 0.4 eV (17% of the gap), and the largest 1.9 eV. Counting unstable charges too, 27 of 424 states fell by over 0.1 eV. This record's search had one more round than was tested there, and how often that still misses a structure wasn't measured.", "At a charge of −1, the search's last stage replaced its earlier state, for a gain of under 0.5 eV. That earlier state could still be the lower in a larger supercell or a hybrid.", "To scale any error here, 0.1 eV is 23% of this crystal's gap in HSE06. The tests and other runs of ours that the methods' notes cite mostly used earlier builds of the programs."], "on r²SCAN+rVV10": ["Aligned by the mean electrostatic potential, HSE06's valence-band top lies 0.16 eV below r²SCAN+rVV10's, and its conduction-band bottom 0.02 eV above r²SCAN+rVV10's, whose gap is 0.26 eV with the supercell's settings. Unless it is said below, a deep level stays put while those edges move, so its depth changes by that edge's shift.", "With r²SCAN+rVV10, VASP also relaxed the states that are stable or nearly so in a larger supercell, of 95 atoms whose images lie 14.9 Å apart, and corrected them likewise. That changed their energies by +0.18 eV at +1 and +0.15 eV at −1. In that cell they and the perfect crystal were last relaxed with four k-points in place of one, which by itself changed their energies by up to 0.11 eV. The results include those changes, while the structures are the first cell's. Any other charge takes the change of the nearest one that was repeated. Counting from the valence-band top, the first cell alone gave (+1/−1) at 0.32 eV. A still larger cell might move the formation energy by up to as much again, either way.", "The level (+1/−1) takes more than one electron at once (negative U), and there the charge 0 lies 0.13 eV higher by a hydrogen-like estimate.", "At a charge of +1, it has 6 Te at 2.87 to 2.93 Å and 2 Sb at 3.31 Å. At a charge of −1, it has 1 Sb at 2.60 Å and 3 Te at 2.75 to 2.82 Å, and one Sb atom has moved 1.8 Å away from it.", "Where Au has a partly filled d or f shell, its levels are less sure, since r²SCAN misplaces such a shell.", "The formation energies count from the elements at 0 K, and not from a real growth, since a compound that limits that is held out so that predictions can be checked on it. So they don't tell how readily the defect forms, and may be below zero."], "on HSE06": ["Our DFT code then relaxed the perfect cell and two of the defect's structures in HSE06, on the same lattice but without dispersion forces. The perfect cell's atoms moved by up to 0.04 Å, which gained 0.04 eV, and the defect's structures were given the same moves beforehand. The valence-band top and the gap of 0.47 eV are HSE06's by our DFT code for the crystal's own cell, whose atoms were relaxed likewise, but on a k-mesh and with its symmetry kept. That widened the gap by 0.04 eV.", "At each structure's end our DFT code searched for a lower electronic state, with the net spin free. The atoms were held in that search, so it can miss a state that is lower only once they have moved. For the states that count it found none more than 0.03 eV lower.", "With r²SCAN+rVV10, VASP also relaxed the states that are stable or nearly so in a larger supercell, of 95 atoms whose images lie 14.9 Å apart, and corrected them likewise. That changed their energies by +0.18 eV at +1 and +0.15 eV at −1. In that cell they and the perfect crystal were last relaxed with four k-points in place of one, which by itself changed their energies by up to 0.11 eV. HSE06 wasn't run in that cell, and its energies at those charges are given the same changes. Any other charge takes the change of the nearest one that was repeated.", "As the Fermi level rises through the gap, the defect's charge goes from +1 to −1. (+1/−1) lies 0.31 eV above the valence-band top and 0.16 eV below the conduction-band bottom. It takes more than one electron at once (negative U), and there the charge 0 lies 0.16 eV higher by a hydrogen-like estimate.", "Counting from the valence-band top, the study from r²SCAN+rVV10's energies, in HSE06's gap of 0.43 eV on r²SCAN's structure, has (+1/−1) at 0.30 eV.", "At a charge of +1, it has 6 Te at 2.90 to 2.96 Å and 2 Sb at 3.32 Å. At a charge of −1, it has 1 Sb at 2.62 Å and 3 Te at 2.77 to 2.83 Å, and one Sb atom has moved 1.8 Å away from it.", "The defect's own relaxation in HSE06 gained 0.01 eV at +1 and 0.02 eV at −1.", "Where Au has a partly filled d or f shell, its levels are less sure, since its starting structures and spins come from semilocal functionals, and a hybrid too can misplace such a shell."], "on DD-RSH-CAM": ["Our DFT code then relaxed the perfect cell and two of the defect's structures in DD-RSH-CAM, on the same lattice but without dispersion forces. The perfect cell's atoms moved by up to 0.01 Å, which gained 0.00 eV, and the defect's structures were given the same moves beforehand. The valence-band top and the gap of 0.28 eV are DD-RSH-CAM's by our DFT code for the crystal's own cell, whose atoms were relaxed likewise, but on a k-mesh and with its symmetry kept. That hardly changed the gap. DD-RSH-CAM's share of exact exchange falls from 100% at short range to 3% at long range, which is the inverse of the crystal's electronic permittivity, and is half way between at 0.4 Å.", "At each structure's end our DFT code searched for a lower electronic state, with the net spin free. The atoms were held in that search, so it can miss a state that is lower only once they have moved. For the states that count it found none more than 0.03 eV lower.", "With r²SCAN+rVV10, VASP also relaxed the states that are stable or nearly so in a larger supercell, of 95 atoms whose images lie 14.9 Å apart, and corrected them likewise. That changed their energies by +0.18 eV at +1 and +0.15 eV at −1. In that cell they and the perfect crystal were last relaxed with four k-points in place of one, which by itself changed their energies by up to 0.11 eV. DD-RSH-CAM wasn't run in that cell, and its energies at those charges are given the same changes. Any other charge takes the change of the nearest one that was repeated.", "As the Fermi level rises through the gap, the defect's charge goes from +1 to −1. (+1/−1) lies 0.24 eV above the valence-band top and 0.04 eV below the conduction-band bottom. It takes more than one electron at once, but there the charge 0 lies 0.04 eV higher by a hydrogen-like estimate, so near that a negative U isn't shown.", "Counting from the valence-band top, the study from r²SCAN+rVV10's energies, in HSE06's gap of 0.4 eV, has (+1/−1) at 0.30 eV. That puts (+1/−1) 0.13 eV below HSE06's conduction-band bottom.", "At a charge of +1, it has 6 Te at 2.91 to 2.97 Å and 2 Sb at 3.32 Å. At a charge of −1, it has 1 Sb at 2.64 Å and 3 Te at 2.79 to 2.84 Å, and one Sb atom has moved 1.8 Å away from it.", "The defect's own relaxation in DD-RSH-CAM gained 0.02 eV at +1 and 0.02 eV at −1.", "Where Au has a partly filled d or f shell, its levels are less sure, since its starting structures and spins come from semilocal functionals, and a hybrid too can misplace such a shell.", "The level (+1/−1) lies so near the conduction-band bottom that the charge −1 may not be stable."]}, "run_times": ["HSE06 single point, with a search for lower states, in our DFT code (50 atoms): 270 s on 8 vCPUs (AMD EPYC).", "HSE06 relaxation, with a search for lower states, in our DFT code, 3 runs (50 to 51 atoms): 477 to 1,538 s each on 8 vCPUs (Intel Xeon).", "HSE06 band edges of the host in our DFT code, 2 runs (5 atoms): 11 to 16 s each on 16 vCPUs (Intel Xeon).", "HSE06 relaxation of the host's own cell in our DFT code (5 atoms): 22 s on 8 vCPUs (Intel Xeon).", "DD-RSH-CAM single point, with a search for lower states, in our DFT code (50 atoms): 375 s on 8 vCPUs (Intel Xeon).", "DD-RSH-CAM relaxation, with a search for lower states, in our DFT code, 3 runs (50 to 51 atoms): 236 to 816 s each on 8 vCPUs (AMD EPYC, Intel Xeon).", "DD-RSH-CAM band edges of the host in our DFT code, 2 runs (5 atoms): 14 to 20 s each on 16 vCPUs (Intel Xeon).", "DD-RSH-CAM relaxation of the host's own cell in our DFT code (5 atoms): 43 s on 8 vCPUs (Intel Xeon).", "HSE06 single point of a reference in our DFT code (1 atoms): 9 s on 8 vCPUs (AMD EPYC).", "r²SCAN+rVV10 single point, with a search for lower states, in our DFT code, 3 runs (50 to 51 atoms): 60 to 142 s each on 8 vCPUs (AMD EPYC, Intel Xeon).", "r²SCAN+rVV10 single point of a reference in our DFT code (1 atoms): 5 s on 8 vCPUs (AMD EPYC)."]}